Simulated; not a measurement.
{"formula": "CrCo7", "space_group": "P-6m2", "property": "electric field gradients and quadrupole couplings", "method": {"name": "r²SCAN", "program": "dft", "known_error": "In our tests on 74 crystals, none a known magnet or with a U, 83 quadrupole couplings lay typically 10% from the measured ones, but small ones can be far off, and in four salts with nearly degenerate d orbitals Fe's Mössbauer splittings were mostly 1.6 to 3 times too large."}, "notes": ["The gradients are for atoms at rest. Vzz is the tensor's principal value of largest size. A coupling is the size of eQVzz/h, for the isotope's tabulated quadrupole moment Q (Stone, IAEA, INDC(NDS)-0833, 2021). A site's number counts its element's sites in the structure's order.", "The gradients are those of the magnetic state, whose order, uneven filling of the orbitals or slight distortion can give a site a gradient or an asymmetry that the structure's symmetry forbids. Where it makes a site's atoms differ, the largest is given. An NQR line leaves out the hyperfine field of that order, which would split it.", "The remaining notes are on the crystal's structure and ground state.", "r²SCAN puts the magnetic metals Cr, Fe and Co too low in energy beside many of their compounds, so one that has been made can seem unstable, most of all where that element is among its competing phases.", "r²SCAN can give a metal moments that are too large, or that the real one lacks, and can choose the wrong order."], "caution": "Some of these results are doubtful; see the notes after them.", "structure": {"cell": {"a": 5.002, "c": 4.01}, "sites": [["Cr", "1a", 0, 0, 0], ["Co", "1d", "1/3", "2/3", 0.5], ["Co", "3j", 0.5003, 0.4997, 0], ["Co", "3k", 0.8298, 0.1702, 0.5]], "relaxed_in": "r²SCAN", "starting_structure": "a calculated one from the Alexandria database"}, "values": {"sites": {"Cr": {"Vzz_1e21_V_per_m2": -0.7, "asymmetry": 0.0, "isotope": "53Cr", "quadrupole_coupling_size_MHz": 2.54, "highest_NQR_line_MHz": 1.27}, "Co1": {"Vzz_1e21_V_per_m2": -0.25, "asymmetry": 0.0, "Vzz_axis": "along c", "isotope": "59Co", "quadrupole_coupling_size_MHz": 2.55, "highest_NQR_line_MHz": 0.546}, "Co2": {"Vzz_1e21_V_per_m2": 3.12, "asymmetry": 0.14, "Vzz_axis": "at right angles to c (towards a neighbouring Cr)", "isotope": "59Co", "quadrupole_coupling_size_MHz": 31.7, "highest_NQR_line_MHz": 6.78}, "Co3": {"Vzz_1e21_V_per_m2": -1.43, "asymmetry": 0.27, "Vzz_axis": "at right angles to c (towards a neighbouring Co)", "isotope": "59Co", "quadrupole_coupling_size_MHz": 14.5, "highest_NQR_line_MHz": 3.09}}}, "ground_state": {"method": "r²SCAN", "program": "dft", "energy_above_hull_meV_per_atom": 108, "magnetic_order": "ferrimagnetic"}, "notes_on_the_results": {"notes": ["By Löwdin's projections, Co1's d orbitals hold 7.76 electrons, and dxy + dx²−y² − (dxz + dyz)/2 − dz² is +0.01, with z along the axis of Vzz; Co2's d orbitals hold 7.81 electrons, and dxy + dx²−y² − (dxz + dyz)/2 − dz² is +0.02, with z along the axis of Vzz; Co3's d orbitals hold 7.79 electrons, and dxy + dx²−y² − (dxz + dyz)/2 − dz² is −0.04, with z along the axis of Vzz. These counts move charge from anions to cations, so they compare only between sites with like neighbours, and to about 0.03 electron. A positive imbalance makes Vzz more positive, but uneven p orbitals, which aren't counted, often outweigh it.", "At Cr, a coarser mesh of k-points may change the gradient by up to a quarter, or by 0.04 × 10²¹ V/m² where it is small."]}, "run_times": {"this_property": ["r²SCAN single point with electric field gradients, 2 runs (8 atoms, spin-polarised): 65 s (2,704 k-points) and 92 s (5,120 k-points) on 16 vCPUs (AMD EPYC).", "r²SCAN single point (8 atoms, 1,200 k-points, spin-polarised): 2.3 min on 4 vCPUs (AMD EPYC).", "Together these used 51 vCPU-minutes."]}}